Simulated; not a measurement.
{"formula": "Gd3Rh2Ag", "space_group": "P4/mmm", "property": "Mössbauer parameters", "of": {"nucleus": "155Gd"}, "method": {"name": "r²SCAN", "program": "dft", "known_error": "In our tests its isomer shifts missed 17 measured ones by 0.02 mm/s on average, of a range of 0.7."}, "notes": ["The parameters are for atoms at rest. Velocities are for the γ ray of 86.5 keV. The coupling is eQVzz, for the ground level's tabulated quadrupole moment Q of +1270 mb (Stone, IAEA, INDC(NDS)-0833, 2021). A site's number counts its element's sites in the structure's order.", "The isomer shift is against a source in SmPd₃, from the density at the nucleus by a straight line that is fitted to the measured shifts of 17 sites. Thirteen of those sites are in closely related silicides, and none is in an oxide. In our tests on three metals, Vzz was 0.4 to 1.6 times the measured one.", "Spin–orbit coupling is left out, which can move the gradients at and beside Gd. In our tests it moved some heavy elements' by next to nothing, and Bi's in Bi₂Se₃ by over half.", "The gradients are those of the magnetic state, whose order, uneven filling of the orbitals or slight distortion can give a site a gradient or an asymmetry that the structure's symmetry forbids.", "The remaining notes are on the crystal's structure and ground state.", "r²SCAN can choose the wrong magnetic order in a metal."], "caution": "The crystal's structure or ground state is in some doubt; see the notes after the results.", "structure": {"cell": {"a": 3.468, "c": 10.871}, "sites": [["Gd", "1a", 0, 0, 0], ["Gd", "2g", 0, 0, 0.3139], ["Rh", "2h", 0.5, 0.5, 0.1615], ["Ag", "1d", 0.5, 0.5, 0.5]], "relaxed_in": "r²SCAN", "starting_structure": "a guess, made by putting other elements into another crystal's structure, and relaxing or resizing it with learned potentials"}, "values": {"sites": {"Gd1": {"isomer_shift_mm_per_s": 0.06, "quadrupole_coupling_mm_per_s": -0.19, "Vzz_1e21_V_per_m2": -0.43, "asymmetry": 0, "Vzz_axis": "along c"}, "Gd2": {"isomer_shift_mm_per_s": 0.11, "quadrupole_coupling_mm_per_s": -1.05, "Vzz_1e21_V_per_m2": -2.38, "asymmetry": 0, "Vzz_axis": "along c"}}, "mean_isomer_shift_mm_per_s": 0.09}, "ground_state": {"method": "r²SCAN", "program": "dft", "energy_above_hull_meV_per_atom": 0, "magnetic_order": "ferromagnetic", "kind_of_order_is_decided_in_this_method": false}, "notes_on_the_results": {"notes": ["At Gd1, a coarser mesh of k-points changes the quadrupole coupling by 0.03 mm/s.", "No hyperfine field is given, since in our tests at Eu and Gd its contact part was 3 to 8 times the whole measured field.", "The remaining notes are on the crystal's structure and ground state.", "The magnetic order is undecided, since the lowest states are too close to rank with confidence."]}, "run_times": {"this_property": ["r²SCAN single point with electric field gradients, 2 runs (6 atoms, spin-polarised): 52 s (1,352 k-points) and 89 s (2,890 k-points) on 16 vCPUs (Intel Xeon)."]}}